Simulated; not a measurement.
{"formula": "Hg2Ge2As3P", "space_group": "C2", "property": "surface energy and work function", "of": {"face": "(1 1 0)", "terminations": ["As, with Ge at 0.55 Å beneath it as cut", "Hg, with As at 0.56 Å beneath it as cut"]}, "method": {"name": "r²SCAN+rVV10 on a slab", "program": "dft", "known_error": "In our r²SCAN tests, work functions were 0.2 eV too low on average and up to 0.7 (37 faces of 16 crystals), and five elements' mean surface energies within 21% of measurement; compounds' are untested."}, "notes": ["The surface stress is rough: in our test on one face of a metal, it went from 0.8 to 1.9 N/m with the mesh and the thickness.", "The cut breaks 8.1 Hg–As (2.62 to 2.65 Å) and 2.7 Ge–As (2.44 Å) bonds per nm², for the two new faces together.", "The slab's two sides differ, so its energy and stress are their means, and any pair of numbers is in the order of the terminations.", "The slab is bare and stoichiometric. A learned potential (PET-OMat) chose its cut and starting positions, from which r²SCAN+rVV10 relaxed it, with its middle held. A reconstruction may have been missed, and no other thickness was tried.", "The values leave out spin–orbit coupling."], "caution": "The crystal's structure or ground state is in some doubt; see the notes after the results.", "structure": {"cell": {"a": 12.597, "b": 5.904, "c": 5.866, "beta": 117.13}, "sites": [["Hg", "4c", 0.1197, 0, 0.8523], ["Ge", "4c", 0.1238, 0.5125, 0.3762], ["As", "2a", 0, 0.2838, 0], ["As", "4c", 0.2516, 0.2648, 0.7274], ["P", "2b", 0, 0.7226, 0.5]], "relaxed_in": "r²SCAN+rVV10", "starting_structure": "a calculated one from the Open Quantum Materials Database", "slab": {"atoms": 24, "thickness_A": 15.7, "surface_cell": {"a": 5.87, "b": 6.96, "gamma": 114.4}}}, "values": {"mean_surface_energy_J_per_m2": 0.7, "work_function_eV": [5.18, 3.49], "mean_tensile_surface_stress_averaged_over_directions_N_per_m": 0.1, "outer_atoms_move_out_from_slab_middle_A": [{"As": -0.21}, {"Hg": -0.73}]}, "ground_state": {"method": "r²SCAN+rVV10", "program": "dft", "energy_above_hull_meV_per_atom": 44, "magnetic_order": "none"}, "notes_on_the_results": {"notes": ["Another cut of this face gives 0.67 J/m², as the mean of its two sides.", "The remaining notes are on the crystal's structure and ground state.", "The ground state's bands, in r²SCAN+rVV10, touch or overlap only slightly, and that functional can close a real gap."]}, "run_times": {"this_property": ["The learned potential PET-OMat, first guess at the structure, which DFT may not use (8 atoms): 7 s on 4 vCPUs (AMD EPYC).", "The learned potential PET-OMat, screening and relaxations of candidate slabs, 4 runs (at most 128 atoms): from 46 s (1 face) to 6.2 min (15 faces) on 16 vCPUs, summing to 9.1 min.", "r²SCAN+rVV10 relaxation in a fixed cell, 6 runs (cell with vacuum): from 57 s (24 atoms, 42 k-points, 6 steps) to 4.6 min (48 atoms, 24 k-points, 6 steps) on 16 vCPUs, summing to 14 min.", "r²SCAN+rVV10 single point, 10 runs: from 32 s (8 atoms, 1,040 k-points) to 1.9 min (16 atoms, 520 k-points) on 16 vCPUs, summing to 13 min.", "r²SCAN+rVV10 single point (16 atoms, 650 k-points): 4.2 min on 4 vCPUs (Intel Xeon 6975P-C).", "r²SCAN+rVV10 single point (8 atoms, 1,040 k-points): 4 s on one H100 GPU.", "r²SCAN+rVV10 single point with band energies, 3 runs (48 atoms, cell with vacuum): from 2.2 min (50 k-points, bands at 18 k-points) to 3.0 min (40 k-points, bands at 17 k-points) on 16 vCPUs (AMD EPYC), summing to 7.8 min.", "Together these used 12 vCPU-hours and 4 s of an H100.", "These runs were for 6 cuts of its faces together."]}}